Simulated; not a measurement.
{"formula": "Cs2Sc2NpTe6", "space_group": "C2/m", "property": "magnetic ground state among collinear orders", "method": {"name": "r²SCAN+rVV10", "program": "dft", "known_error": "On compounds of Ce, Yb and the actinides in our tests, it told rightly whether a magnet has a net moment or is an antiferromagnet in 29 of 41, and gave moments to 30 of 43 that have no magnetic order."}, "notes": ["The moments are spins alone, and a site's is that within a sphere whose radius is about 0.4 of its atom's shortest bond.", "A label such as Te1 counts that element's sites, in the structure's order.", "The values with spin–orbit coupling rest on a further run, with no atom moved and the spins started along c. All the others leave it out. A small change in an actinide's spin doesn't show that the coupling matters little.", "A partly filled 5f shell has several states in r²SCAN, and a calculation can end in one that is up to 0.1 eV per atom above the lowest, with another gap and another ranking of the magnetic orders.", "The moments on neptunium are the spins alone, without the orbital moment, which opposes the spin and is usually as large or larger. The real moments on neptunium, and their order, may be quite different, or they may vanish.", "The fillings of the 5f orbitals in these states weren't compared, so some of the difference between them may not be a coupling of the spins.", "With moments on an open 5f shell, the gap in r²SCAN+rVV10 was typically one to two thirds of HSE06's in our tests, both without spin–orbit coupling, which may narrow them.", "With spin–orbit coupling a gap in r²SCAN+rVV10 is usually too narrow, so it needn't be nearer the real one than the gap without."], "caution": "Some of these results are doubtful; see the notes after them.", "structure": {"cell": {"a": 7.393, "b": 12.86, "c": 9.371, "beta": 104.96}, "sites": [["Cs", "4g", 0, 0.1638, 0], ["Sc", "4h", 0, 0.3324, 0.5], ["Np", "2c", 0, 0, 0.5], ["Te", "4i", 0.2857, 0, 0.3153], ["Te", "8j", 0.2334, 0.1703, 0.6849]], "relaxed_in": "r²SCAN+rVV10", "starting_structure": "a calculated one from the Alexandria database"}, "values": {"magnetic_order": "antiferromagnetic", "kind_of_order_is_decided_in_this_method": true, "net_moment_μB_per_formula_unit": 0.0, "site_moments_μB": {"Np": [3.28, -3.28], "Te1": [0.04, -0.04], "Te2": [0.04, -0.04]}, "with_spin_orbit": {"sizes_of_spin_moments_μB": {"Np": 3.11}}, "without_it_on_the_same_k_points": {"sizes_of_spin_moments_μB": {"Np": 3.29}}, "list_of_orders": [{"order": "the ground state's order (spins opposed in all of the Np–Np pairs at 7.35 Å, half at 7.38 Å and all at 9.42 Å)", "energy_meV_per_magnetic_atom": -173}, {"order": "spins opposed in all of the Np–Np pairs at 7.35 Å, half at 7.38 Å and none at 9.42 Å", "energy_meV_per_magnetic_atom": -173}, {"order": "spins opposed in none of the Np–Np pairs at 7.35 Å, all at 7.38 Å and all at 9.42 Å", "energy_meV_per_magnetic_atom": -9.9}, {"order": "spins opposed in none of the Np–Np pairs at 7.35 Å, all at 7.38 Å and none at 9.42 Å", "energy_meV_per_magnetic_atom": -9.9}, {"order": "parallel spins", "energy_meV_per_magnetic_atom": 0}]}, "ground_state": {"method": "r²SCAN+rVV10", "program": "dft", "energy_above_hull_meV_per_atom": 20}, "notes_on_the_results": {"notes": ["By their coarse meshes of k-points, the list's energies can be several meV off.", "Spins are opposed in all of the Np–Np pairs at 7.39 Å and in half at 7.42 Å. The spins form alternating (1 1 −1) layers, 5.8 Å apart. With its spins parallel, the net moment is 3.00 μB per formula unit, which counts the spin outside the spheres too.", "This is the lowest state found from six collinear starts. The list's distances and energies, per Np, are from rougher runs with fewer k-points, on the structure relaxed from parallel spins. With the two compared states relaxed and with the full k-points, this state lies 180 meV per Np below parallel spins. The list leaves out further states, from 0.0 up.", "The ground state's band edges weren't searched for again with spin–orbit coupling, so its gap with that may be too wide."]}}